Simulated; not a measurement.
{"property": "charge levels of a point defect", "host": "wurtzite GaN", "formula": "GaN", "space_group": "P6_3mc", "defect": "an interstitial Li", "symbol": "Li_i", "method": "The defects' values and the gaps are calculated by DFT, and not measured. The main ones are the hybrid HSE06's, with r²SCAN's beside them where those were obtained. The program is the DFT code, a plane-wave PAW code, at 420 eV, with one mean-value k-point in each supercell. In every functional the cell is held at r²SCAN's lattice, and the host's sites and the distances between them are r²SCAN's. At each charge r²SCAN relaxed many starts in the small cell (sites, bonds made or broken, spins and random moves), and the best of those in the main cell. HSE06 then relaxed the best few at the charges that might be stable, with further starts where a carrier might settle on one atom. Charged cells have Kumagai and Oba's correction (Phys. Rev. B 89, 195205), by our own code, with the static permittivity. Band edges are the perfect crystal's in the same functional, a hybrid's from a coarse mesh plus r²SCAN's change to a fine one, and they aren't shifted to the measured gap. As a check of the size, r²SCAN's lowest structures were relaxed again in the large cell. There is no spin–orbit coupling, dispersion term or vibrational energy. Each run's spin is collinear and fixed. Open shells with no net spin were tried only on dangling bonds in a covalent crystal, or where some moments had turned over by themselves. Holes on separate anions were mostly tried only with parallel spins, so their net spin is undecided.", "known_error": "Against 60 measured levels of pairs, most of them in Si and none a deep one in an oxide, this method's HSE06 missed by 0.09 eV on average and by at most 0.42, so close levels or spins may be in the wrong order, and 14 of the 60 came out metastable or at or beyond a band's edge. Against 18 measured binding energies HSE06 missed by 0.21 eV on average and by at most 0.74, nearly always binding too strongly. Other functionals' values weren't checked against measurements. Levels in wide-gap oxides and nitrides are probably less sure, since they move with the share of exact exchange. The large cell moved about 95% of r²SCAN's levels and bindings by 0.09 eV or less, though it tends to move a layered host's further. Searching 61 defects again, with three times the random moves, found a lower state in HSE06 for 5 of them, by 0.2 to 0.5 eV, and at 7 of 183 stable charges.", "definitions": "Each charge has the lowest sites, shape and spin that were found for it, so a level may join states on unlike sites. Levels are thermodynamic. Stable charges, structures and unlabelled values are HSE06's. A level at or just beyond an edge is of a localised state, and may lie inside the real gap, above all where HSE06's is too narrow. Another functional's values are for the same charges, from its own valence band, and may lie outside its own gap. They're left out where no such state was obtained in it, or its lowest isn't counted. A state isn't counted if a carrier has over 30% of its weight spread on the far half of the atoms, so shallow, hydrogen-like levels are missing, and such a donor or acceptor shows as charged across the gap. Nor is one in which the host breaks down at an extreme charge, by joining its anions with more holes than the parts bring or by further atoms leaving their sites, though most that have a milder charge's shape do count, as do most pairs with v_O at +2. Such states weren't searched in full. A state's energy is its cell's less the perfect cell's, with its electrons exchanged at the valence band's top and no reservoir for its atoms. Its nearest atoms are in Å from its middle. An atom's moment is the spin in its share of the cell, which can be a neighbour's dangling bond's. A small v is a vacancy.", "notes_with_values_in_HSE06_unless_they_name_another_method": [], "band_gap_eV": {"HSE06": 3.2, "r2SCAN": 2.35}, "stable_charges_in_HSE06": [1], "charge_transition_levels": [], "states": [{"method": "HSE06", "charge": 1, "stable_for_fermi_levels_eV": [0.0, 3.2], "net_spin_μB": 0, "structure": "One Li lies between the sites, with 3 N at 1.94 Å and 6 Ga at 2.32 to 2.39 Å.", "energy_eV": {"HSE06": -206.048}, "of_which_Kumagai_Oba_correction_eV": 0.2, "nearest_atoms": ["Li 0.00 0.00 0.00", "N 1.56 0.90 0.72", "N -1.56 0.90 0.73", "N 0.00 -1.80 0.72", "Ga -1.67 0.97 -1.28", "Ga 1.67 0.97 -1.28", "Ga 0.00 -1.93 -1.28", "Ga 1.65 -0.96 1.44", "Ga -1.66 -0.96 1.44", "Ga 0.00 1.91 1.44", "N -1.58 -0.91 -1.83", "N 0.00 1.82 -1.83", "N 1.58 -0.91 -1.83"]}], "search": {"charges_tried": [-1, 0, 1, 2, 3], "r2SCAN_relaxations_in_the_small_cell": 243, "r2SCAN_relaxations_in_the_main_cell": 10, "HSE06_relaxations": 1}, "host_crystal": {"lattice": "relaxed in r²SCAN", "primitive_cell_Å": ["3.1830 0.0000 0.0000", "-1.5915 2.7566 0.0000", "0.0000 0.0000 5.1833"], "atoms_Å": ["Ga 0.0000 1.8377 0.0001", "Ga 1.5915 0.9189 2.5917", "N 0.0000 1.8377 1.9530", "N 1.5915 0.9189 4.5447"], "static_permittivity_in_r2SCAN_xx_yy_zz": [9.6, 9.6, 10.6], "supercells": {"small": {"atoms": 72, "nearest_image_Å": 9.9}, "main": {"atoms": 156, "nearest_image_Å": 12.6, "matrix": [[3, -1, 1], [-2, -3, 2], [1, -2, -2]], "k_point": [0.23, 0.27, 0.25]}, "large": {"atoms": 312, "nearest_image_Å": 16.4}}}, "run_times": ["search of many r²SCAN relaxations, four at a time, in the small cell, 5 runs (73 atoms): 450 to 1,212 s each on 16 vCPUs (AMD EPYC).", "r²SCAN relaxation, in the main cell, 11 runs: 49 to 218 s each on 8 vCPUs (AMD EPYC).", "HSE06 band edges, in the primitive cell (4 atoms): 11 s on 32 vCPUs (AMD EPYC).", "r²SCAN band edges, in the primitive cell, 2 runs (4 atoms): 6 to 9 s each on 32 vCPUs (AMD EPYC).", "HSE06 relaxation, in the main cell, 2 runs: 6 to 7 s each on one H100.", "r²SCAN relaxation, in the large cell: 58 s on 32 vCPUs (AMD EPYC).", "r²SCAN relaxation, in the large cell: 5 s on one H100."]}